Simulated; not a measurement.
{"formula": "Sn2P2S6", "space_group": "Pc", "property": "electric field gradients and quadrupole couplings", "method": {"name": "r²SCAN", "program": "dft", "known_error": "In our tests on 74 crystals, 83 quadrupole couplings of various elements lay typically 10% from the measured ones, and within 25% four times in five, though small ones can be far off."}, "notes": ["The gradients are for atoms at rest. Vzz is the tensor's principal value of largest size. A coupling is the size of eQVzz/h, for the isotope's tabulated quadrupole moment Q (Stone, IAEA, INDC(NDS)-0833, 2021). A site's number counts its element's sites in the structure's order.", "Spin–orbit coupling is left out, which can move the gradients at and beside Sn. In our tests it moved some heavy elements' by next to nothing, and Bi's in Bi₂Se₃ by over half.", "The remaining notes are on the crystal's structure and ground state.", "The gap in r²SCAN is typically 20 to 30% too narrow, by our tests."], "caution": "The crystal's structure or ground state is in some doubt; see the notes after the results.", "structure": {"cell": {"a": 6.602, "b": 7.577, "c": 11.882, "beta": 123.88}, "sites": [["Sn", "2a", 0, 0.1042, 0], ["Sn", "2a", 0.4597, 0.3623, 0.5173], ["P", "2a", 0.0798, 0.3627, 0.6413], ["P", "2a", 0.3288, 0.1435, 0.7708], ["S", "2a", 0.101, 0.0527, 0.2494], ["S", "2a", 0.3119, 0.4507, 0.1522], ["S", "2a", 0.4886, 0.0681, 0.6722], ["S", "2a", 0.5568, 0.231, 0.9612], ["S", "2a", 0.8573, 0.2512, 0.4561], ["S", "2a", 0.9048, 0.4525, 0.726]], "relaxed_in": "r²SCAN", "starting_structure": "a measured one from the Crystallography Open Database"}, "values": {"sites": {"Sn1": {"Vzz_1e21_V_per_m2": -10.8, "asymmetry": 0.29}, "Sn2": {"Vzz_1e21_V_per_m2": -12.0, "asymmetry": 0.6}, "P1": {"Vzz_1e21_V_per_m2": -0.93, "asymmetry": 0.6}, "P2": {"Vzz_1e21_V_per_m2": 1.18, "asymmetry": 0.63}, "S1": {"Vzz_1e21_V_per_m2": 16.0, "asymmetry": 0.72, "Vzz_axis": "towards a neighbouring P", "isotope": "33S", "quadrupole_coupling_size_MHz": 26.8, "highest_NQR_line_MHz": 14.5}, "S2": {"Vzz_1e21_V_per_m2": 15.9, "asymmetry": 0.57, "Vzz_axis": "towards a neighbouring P", "isotope": "33S", "quadrupole_coupling_size_MHz": 26.7, "highest_NQR_line_MHz": 14.0}, "S3": {"Vzz_1e21_V_per_m2": 15.4, "asymmetry": 0.2, "Vzz_axis": "towards a neighbouring P", "isotope": "33S", "quadrupole_coupling_size_MHz": 25.9, "highest_NQR_line_MHz": 13.0}, "S4": {"Vzz_1e21_V_per_m2": 17.0, "asymmetry": 0.52, "Vzz_axis": "towards a neighbouring P", "isotope": "33S", "quadrupole_coupling_size_MHz": 28.5, "highest_NQR_line_MHz": 14.9}, "S5": {"Vzz_1e21_V_per_m2": 16.6, "asymmetry": 0.48, "Vzz_axis": "towards a neighbouring P", "isotope": "33S", "quadrupole_coupling_size_MHz": 27.8, "highest_NQR_line_MHz": 14.4}, "S6": {"Vzz_1e21_V_per_m2": 16.9, "asymmetry": 0.6, "Vzz_axis": "towards a neighbouring P", "isotope": "33S", "quadrupole_coupling_size_MHz": 28.4, "highest_NQR_line_MHz": 15.0}}}, "ground_state": {"method": "r²SCAN", "program": "dft", "energy_above_hull_meV_per_atom": 0, "magnetic_order": "none"}, "notes_on_the_results": {"notes": ["By Löwdin's projections, S4's p orbital along the axis of Vzz holds 1.17 electrons, and the two across it 1.69 each on average; S5's p orbital along the axis of Vzz holds 1.18 electrons, and the two across it 1.67 each on average; S6's p orbital along the axis of Vzz holds 1.17 electrons, and the two across it 1.68 each on average. These counts move charge from anions to cations, so they compare only between sites with like neighbours, and to about 0.03 electron. They can explain a change of tens of percent in a gradient, but no smaller one.", "The remaining notes are on the crystal's structure and ground state.", "Its volume ends 8% larger than in the measured structure from which it began, which is beyond the usual error."]}, "run_times": {"this_property": ["r²SCAN single point with electric field gradients (20 atoms, 72 k-points): 34 s on 16 vCPUs (Intel Xeon).", "r²SCAN single point (20 atoms, 72 k-points): 12 s on 16 vCPUs (AMD EPYC).", "Together these used 12 vCPU-minutes."]}}